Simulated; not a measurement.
{"what": "the O 1s, Si 2p and N 1s XPS lines at a defect", "defect": "a dangling bond on Si, backed by three N", "passivant": "OH", "place": "1.0 Å into the amorphous Si₃N₄ from interface 2, the N face, (000-1), of GaN under Si₃N₄", "stack": "Si₃N₄ on the polar faces of GaN", "model": "The clean cell has 292 atoms and is 11.5 × 11.5 Å in the plane. It repeats 12 Å of GaN and 11 Å of amorphous Si₃N₄, with no vacuum. In the plane the GaN has r²SCAN's lattice constant (a = 3.184 Å). The film is one small network of about 3.0 g/cm³, which stands in for the glass. 10% of its atoms are H, which its band edges and permittivity leave out. Interface 1 has 13 Ga–N bonds to the film. Interface 2 has seven N–Si bonds to the film, with three threefold N atoms left unbonded to it. Both faces' bonding was chosen by counting electrons, to fill every bond and to offset the crystal's polarisation. In r²SCAN the highest filled level, which lies mostly on N in the film, is 0.4 eV over the channel's valence edge. The cell has one twofold N atom, five fourfold N atoms and one fivefold Si atom. The cell is one of 48 networks that were annealed by switching bonds under a model of springs, with 21 H atoms on chosen sorts of site. The learned potential PET-MAD relaxed the lowest, and r²SCAN chose among eight for a low energy, a clean gap, a small field in the channel and a usual density. The cell was aged until 47 anneals and pushes with PET-MAD proposed nothing that r²SCAN put 0.01 eV lower. r²SCAN then relaxed its atoms and its period. A real interface has many local structures, and this is only one.", "method": "XPS binding energies by ΔSCF in VASP 6.6.1, with plane waves to 420 eV and PAW potentials, in the screened hybrid HSE06, the meta-GGA r²SCAN and the GGA PBEsol, each self-consistent. A binding energy is the total energy with one core electron taken from one atom, less the ground state's, with the atoms held. The valence electrons relax about the hole. The hole is spherical and has no spin, and the other core electrons are frozen, so there are no multiplets, spin–orbit splittings, satellites or widths. The structures were relaxed beforehand in our DFT code's HSE06. The runs have the one k-point (¼, ¼, ¼). The electron leaves the cell, and the hole's periodic images are removed by this study's own solution of Komsa and Pasquarello's model, with the layers' calculated optical permittivities. That leaves a lone hole at its nearest interface, with the thick layer on each side going on for ever, and with any layer of under 8.5 Å between them as it is. No layer has free carriers. The defect has the lowest form that a search found near its site, from starts that were built by rule or proposed by learned potentials. It's named as it was built, and its bonds show what it became. Only a few of the added and near atoms have a hole. Most near ones were picked for a bond to an added atom or for the largest change of their potential in our DFT code, so they aren't typical. Each charge has the spin that a search for lower electronic states found in our DFT code, and keeps it with the hole. Of the charges that stayed at the defect, those given are up to three that HSE06 has lowest as the Fermi level crosses the gap of GaN, with the one at its top, and the neutral one of a bare O vacancy. None under −4 was tried, and those over +4 only for some impurities and added protons. The defect's own images are removed by that model too, with static permittivities, and its cell is lined up with the clean stack at the far atoms. The PAW files are Ga_d, H, N, O and Si_GW. VASP's warning from BRMIX comes once, as a charged cell's run starts from neutral atoms' densities, and is harmless there. Where mixing didn't settle, a run went on by direct minimisation, and any error from FEXCP is that first try's.", "known_errors": "Against measurements, this study's HSE06 values (r²SCAN's at metals) were off on average by 0.32 eV (28.4%) in 55 shifts of atoms at interfaces or defects (with the right sign in 50 of the 51 of 0.3 eV or more), 0.33 eV (12.1%) in 16 shifts between layers (with the right sign in 16 of the 16 of 0.3 eV or more) and 0.42 eV (42% of a typical shift of 1 eV) in 38 lines counted from another element's or from a metal's Fermi level. Our marks are 25% with nine right signs in ten for each of the first two groups, and 0.5 eV for the third. By those, the first misses. Without GeO₂'s values, whose miss led us to change Ge's PAW file, the first group was 0.29 eV (26.6%) off, and the first misses. 49 more measured values have no calculated one. A measured peak's assignment to a bonding is itself often inferred, and some were measured on another shell, as Ga's and Ge's 3d. Of the shifts in the first two groups, O's 12 were 0.50 eV (32.1%) off; Si's 36 were 0.20 eV (10.8%) off. As a test of the frozen core, HSE06's shifts between gas molecules were set against all-electron ΔSCF in PySCF: O 1s was, on average over 15 shifts, 0.02 eV (1%) off; Si 2p was, on average over 5 shifts, 0.26 eV (12%) too large; N 1s was, on average over 5 shifts, 0.07 eV (2%) off. In r²SCAN, a cell of twice the area moved six shifts in three clean stacks by up to 0.04 eV (4% of a shift of 1 eV), and a 4 × 4 mesh of k-points by up to 0.01. A shift between two layers includes this model's interface dipole. Its error can only be judged from the band offsets, which have the functional's own error too. In our DFT code's HSE06 its barrier for holes from amorphous Si₃N₄ into GaN, at its (0001) face, is 0.10 eV (23%) over the median of 4 laboratories' measurements, which span 1.6 eV. In our DFT code's HSE06 its barrier for holes from GaN into amorphous Si₃N₄, at its (000-1) face, is 0.51 eV (11% of the latter layer's calculated gap) under the median of 2 laboratories' measurements. Over this study's defects the size checks average 0.02, 0.03 and 0.07 eV at charges 0, ±1 and ±2 (about 9, 3 and 6% of the initial-state changes), though far-reaching forms have none. At ±3 and ±4, where few have one, the correction for the defect's images averages 0.4 eV (25%). No higher charge has one, so those are the least sure. ", "conventions": "A shift is positive where the binding energy is higher, and counts from a layer's mean line in the clean stack: Si 2p from that of the amorphous Si₃N₄ and N 1s from that of the GaN. A mean line is that of the layer's regular inner atoms, with their mean initial state and the mean screening of up to three of them. A shift's initial-state part is that of the core's Kohn–Sham level in the ground state, and its final-state part is the rest, which comes from how the hole is screened. Each binding energy is calculated as a difference from the same line in a gas, and put on an absolute scale by the measured O 1s at 539.9 eV in H₂O (as given in Huang, J. Chem. Theory Comput., 20, 7990, 2024), Si 2p at 107.3 eV in SiH₄ (as given in Ozaki, arXiv:1607.05544, 2016) and N 1s at 405.56 eV in NH₃ (as given in Huang, J. Chem. Theory Comput., 20, 7990, 2024). A shift uses no measured value. The valence edge of GaN is its bulk's, at the layer's middle in the clean stack, in each functional's own bands, and a crystal's includes spin–orbit coupling. Its distance from this cell's last filled level is our DFT code's, with r²SCAN's for PBEsol. A measurement from the Fermi level is higher by that level's height over the edge. An IAO charge is an atom's charge in our DFT code's intrinsic atomic orbitals, in HSE06, without the hole. Atoms keep their numbers in the clean stack. A depth counts from the plane that divides two layers, which an interface's own atoms can lie on either side of. Interface 1 is the Ga face, (0001), of GaN under Si₃N₄. Interface 2 is the N face, (000-1), of GaN under Si₃N₄. Added atoms follow the last. A change is an atom's binding energy with the defect, less its own in the clean stack. Places in Å count from the defect's centre, with z across the layers.", "mean_lines_of_the_clean_stack": [{"line": "N 1s", "layer": "GaN", "inner_atoms": 45, "of_which_a_hole_counts_in_the_mean": 1, "shift_eV": "the zero", "N 1s binding energy from the valence edge of GaN, eV": {"HSE06": 395.25, "r²SCAN": 395.7, "PBEsol": 396.15}, "standard_deviation_of_their_initial_state_shifts_in_PBEsol_eV": 0.08, "slope_of_the_layer's_initial_state_shifts_along_z_in_PBEsol_eV_per_nm": -0.04, "part of the line that is screening by the other layers, in the continuum model, eV": 0.02}, {"line": "Si 2p", "layer": "amorphous Si₃N₄", "inner_atoms": 28, "of_which_a_hole_counts_in_the_mean": 3, "shift_eV": "the zero", "Si 2p binding energy from the valence edge of GaN, eV": {"HSE06": 100.07, "r²SCAN": 100.55, "PBEsol": 100.65}, "standard_deviation_of_their_initial_state_shifts_in_PBEsol_eV": 0.45, "slope_of_the_layer's_initial_state_shifts_along_z_in_PBEsol_eV_per_nm": 0.22, "part of the line that is screening by the other layers, in the continuum model, eV": -0.03}, {"line": "N 1s", "layer": "amorphous Si₃N₄", "inner_atoms": 38, "of_which_a_hole_counts_in_the_mean": 3, "shift_eV": {"HSE06": 0.13, "r²SCAN": 0.16, "PBEsol": 0.1}, "N 1s binding energy from the valence edge of GaN, eV": {"HSE06": 395.39, "r²SCAN": 395.87, "PBEsol": 396.26}, "standard_deviation_of_their_initial_state_shifts_in_PBEsol_eV": 0.32, "slope_of_the_layer's_initial_state_shifts_along_z_in_PBEsol_eV_per_nm": 0.22, "part of the line that is screening by the other layers, in the continuum model, eV": -0.03}], "the_same_atoms_in_the_clean_stack": [{"atom": "Si167", "place": "1.0 Å into the amorphous Si₃N₄ from interface 2", "bonds_angstrom": {"H168": 1.477, "N259": 1.752, "N8": 1.752, "N248": 1.802}, "iao_charge": 1.28, "Si 2p shift, eV": {"HSE06": -0.22, "r²SCAN": -0.24, "PBEsol": -0.23}, "parts_of_PBEsol's_shift_eV": {"initial_state": -0.18, "final_state": -0.05}}, {"atom": "N11", "place": "0.9 Å into the GaN from interface 2", "bonds_angstrom": {"H163": 1.02, "Ga27": 1.932, "Ga24": 1.939, "Ga23": 1.958}, "iao_charge": -0.83, "N 1s shift, eV": {"HSE06": 1.02, "r²SCAN": 1.03, "PBEsol": 0.93}, "parts_of_PBEsol's_shift_eV": {"initial_state": 0.36, "final_state": 0.57}}], "with_the_defect": [{"charge": "0", "net_spin_moment_mu_B": 0, "Fermi levels at which our DFT code's HSE06 has it lowest of the charges that stayed at the defect, in eV over the valence edge of GaN where that layer comes nearest, in a gap of 3.21 eV": [0.0, 3.21], "place": "1.4 Å into the amorphous Si₃N₄ from interface 2", "new_bonds_angstrom": {"Si167–O293": 1.63, "O293–H294": 0.96}, "atoms_with_a_hole": [{"atom": "O293", "which": "added", "place": "1.2 Å into the amorphous Si₃N₄ from interface 2", "bonds_angstrom": {"H294": 0.964, "Si167": 1.635}, "bond_angles_degrees": [122], "iao_charge": -0.82, "O 1s binding energy from the valence edge of GaN, eV": {"HSE06": 529.85, "r²SCAN": 530.44, "PBEsol": 530.62}}, {"atom": "Si167", "which": "bonded to the added O", "place": "1.0 Å into the amorphous Si₃N₄ from interface 2", "bonds_angstrom": {"O293": 1.635, "N8": 1.745, "N259": 1.752, "N248": 1.8}, "iao_charge": 1.56, "Si 2p shift, eV": {"HSE06": 0.26, "r²SCAN": 0.26, "PBEsol": 0.23}, "parts_of_PBEsol's_shift_eV": {"initial_state": 0.15, "final_state": 0.08}, "change_eV": {"HSE06": 0.49, "r²SCAN": 0.5, "PBEsol": 0.46}, "parts_of_PBEsol's_change_eV": {"initial_state": 0.33, "final_state": 0.13}}, {"atom": "N11", "which": "3.2 Å from the defect's centre", "place": "1.0 Å into the GaN from interface 2", "bonds_angstrom": {"H163": 1.019, "Ga24": 1.918, "Ga27": 1.92, "Ga23": 1.951}, "iao_charge": -0.84, "N 1s shift, eV": {"HSE06": 0.74, "r²SCAN": 0.76, "PBEsol": 0.68}, "parts_of_PBEsol's_shift_eV": {"initial_state": 0.09, "final_state": 0.59}, "change_eV": {"HSE06": -0.27, "r²SCAN": -0.27, "PBEsol": -0.25}, "parts_of_PBEsol's_change_eV": {"initial_state": -0.27, "final_state": 0.02}}], "near_atoms_angstrom": {"O293": [-0.11, 0.4, 0.21], "H294": [-0.04, 0.79, -0.67], "Si167": [0.14, -1.19, 0.47], "N248": [1.7, -1.63, -0.32], "H163": [-0.65, 1.93, 1.38], "N8": [0.17, -1.16, 2.21], "N259": [-1.13, -2.26, -0.08], "N273": [-0.24, -1.01, -2.33], "H174": [2.27, 1.37, 1.36], "N252": [1.83, 0.96, -2.24], "Si227": [-1.41, 0.35, -2.71], "N271": [-0.76, 1.99, -2.23], "Ga23": [-1.21, 0.14, 2.86], "Si189": [1.45, -1.88, -2.06], "Si195": [-0.77, -2.54, -1.74], "N11": [-0.71, 1.96, 2.39], "Ga26": [1.88, -0.57, 2.9], "Si230": [3.03, 1.47, -1.02], "Si219": [3.3, -1.51, 0.34], "Si212": [0.84, 2.22, -2.8], "Ga20": [-0.27, -2.96, 2.85]}, "PBEsol's initial-state changes of the near atoms' lines, with no hole, eV": {"Si167 2p": 0.33, "N248 1s": -0.01, "N8 1s": -0.07, "N259 1s": 0.03, "N273 1s": 0.03, "N252 1s": 0.07, "Si227 2p": 0.04, "N271 1s": 0.17, "Ga23 2p": -0.08, "Si189 2p": 0.05, "Si195 2p": 0.03, "N11 1s": -0.27, "Ga26 2p": -0.03, "Si230 2p": 0.02, "Si219 2p": 0.01, "Si212 2p": 0.07, "Ga20 2p": -0.04}}], "agreement_of_the_functionals_on_the_changes": {"margin": 0.1, "all methods": {"on_each_atom's_sign": {"agree": 2, "disagree": 0}, "on_each_pair's_order": {"agree": 1, "disagree": 0}}, "r²SCAN against HSE06": {"on_each_atom's_sign": {"agree": 2, "disagree": 0}, "on_each_pair's_order": {"agree": 1, "disagree": 0}, "mean_difference": 0.005, "mean_absolute_difference_as_percent_of_the_mean_size": 1.3, "mean_absolute_difference_in_changes_between_atoms_as_percent_of_their_mean_size": 1.3}, "PBEsol against HSE06": {"on_each_atom's_sign": {"agree": 2, "disagree": 0}, "on_each_pair's_order": {"agree": 1, "disagree": 0}, "mean_difference": -0.005, "mean_absolute_difference_as_percent_of_the_mean_size": 6.6, "mean_absolute_difference_in_changes_between_atoms_as_percent_of_their_mean_size": 6.6}}, "median minutes for one hole on 32 CPUs, with each functional starting from the last one's orbitals": {"PBEsol": 6.1, "r²SCAN": 6.4, "HSE06": 48.4}, "run_times": ["single points of the ground state in VASP, in PBEsol, then r²SCAN, then HSE06, 2 runs (292 to 293 atoms): 7,712 to 8,676 s each on 32 vCPUs (AMD EPYC, Intel Xeon).", "single points with a core hole in VASP, in PBEsol, then r²SCAN, then HSE06, 12 runs (292 to 293 atoms): 1,924 to 5,136 s each on 32 vCPUs (AMD EPYC, Intel Xeon)."]}